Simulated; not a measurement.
{"fragment": "cyclo[CCCH2CH2CH(O)CH]", "formula": "C6H6O", "face": "W(110)", "about": "Part of a network of reactions for the thermal atomic layer deposition of W on itself. The slab was cut from the crystal at rev-vdW-DF2's lattice (a = 3.172 Å), and is 6.7 Å thick, with its lowest 50% of atoms held. In rev-vdW-DF2's tests of this slab with Cl, CO and an adatom, a finer k-mesh than the energies' moved an energy of adsorption by up to 0.04 eV (2.1%), a wider cell (where the site was the same) by 0.010 eV (0.5%), and more held layers by 0.02 eV (0.8%), where the percentages are of those energies' mean size.", "method": "Plane-wave PAW DFT. rev-vdW-DF2 made the structures and vibrations, from starts that learned potentials proposed, and r²SCAN+rVV10, optB88-vdW and RPBE are single points on those structures. optB88-vdW is close kin to rev-vdW-DF2, so their agreement shows little, and RPBE has no dispersion, so it binds large fragments too weakly. A star marks what is adsorbed. Each fragment is alone in its cell on a clean face, where a film that grows is crowded and rough. Energies are electronic, with no zero-point energy unless they say so. The slab is W64, with its lowest 32 atoms held, in a cell of 1.14 nm² by 25 Å, with a dipole correction. Its k-mesh is 3×3 for structures and 3×3 for energies, which are extrapolated from a Gaussian smearing of 0.2 eV. Each energy had a search for lower electronic states. rev-vdW-DF2's also tested for a magnet, and the other methods have spin only where it found one. Free molecules and solids were relaxed in rev-vdW-DF2 too, in cells and meshes of their own, and each method has one cutoff for them and the slab. Atoms count as bonded within 1.22 times the sum of their covalent radii plus 0.1 Å, and hollows of different stacking aren't told apart. Wavenumbers are with the slab held still, so by the reduced mass the stretch of a bond to one of its atoms is too low, by up to about half where that atom is much the lighter.", "search": "The learned potential PET-MAD relaxed 112 starts, which were made by docking it at random sites. It then tried 96 changes to the lowest. Another learned potential relaxed 144 more starts. DFT relaxed 3 of the proposed structures.", "known_errors": ["Against 9 binding energies of H, O and small molecules on Ru, Rh and Ir, derived from measurements, the mean absolute error was 0.33 eV (29% of the mean size) in rev-vdW-DF2, 0.49 (43%) in r²SCAN+rVV10, 0.33 (29%) in optB88-vdW and 0.29 (25%) in RPBE. In rev-vdW-DF2, all of them were too strong. RPBE's error is mostly that of NH₃ and two alkanes, which it binds too weakly or not at all. In rev-vdW-DF2, 7 differences between them of over 0.2 eV (0.61 on average) were 25% off, and 100% had the right sign. So rev-vdW-DF2 missed our pass mark (0.2 eV and 25%, with differences under 50% off and 85% right in sign). Trends between faces are barely tested. No measured case had a halogen, a precursor or a large ligand, or was on Mo or a compound.", "A random 75 early fragments were searched again, about three times as hard and from another seed. In rev-vdW-DF2 that found a state over 0.1 eV lower (3% of a mean formation energy) in 6 of them, by at most 0.8 eV. The larger ones among them had had about 50 to 65 starts on PET-MAD, where later ones have 112."], "first_starts_that_became_something_else_on_PET-MAD": {"cyclo[C(O)CH2CH2CCCH]* + H*": 15, "CHCCCH2CH2CHO*": 8, "cyclo[CCCCH(O)CH2CH2]* + H*": 2, "[C]1[C][CH]2[O][CH]2[CH2][CH2]1*": 1}, "formation_energy_eV": {"reaction": "H2O(g) + 6 CH4(g) → cyclo[CCCH2CH2CH(O)CH]* + 10 H2(g)", "rev-vdW-DF2": 3.32, "r²SCAN+rVV10": 3.76, "optB88-vdW": 3.41, "RPBE": 5.79, "range": "2.47 eV, 61% of their mean size (0.44 eV without RPBE)", "signs": "agree"}, "in_rev-vdW-DF2": {"bonded": "O to 2 W; C to 1 W; C to 3 W (×2)", "bonds_to_the_slab_Å": {"O1–W(s)": [2.12, 2.13], "C4–W(s)": [2.28], "C6–W(s)": [2.12, 2.15, 2.42], "C7–W(s)": [2.16, 2.27, 2.45]}, "own_bonds_Å": {"O1–C2": 1.47, "C2–C4": 1.51, "C4–C6": 1.44, "C6–C7": 1.46, "C7–C8": 1.53, "C2–C11": 1.55, "C8–C11": 1.56}, "bader_charge_e": -1.95, "bader_charges_e": {"O1": -1.09, "C2": 0.43, "C4": -0.2, "C6": -0.68, "C7": -0.59, "C8": 0.05, "C11": 0.03}, "work_function_eV": {"clean": 5.02, "with_it": 4.29}, "d_band_centre_of_the_bonded_atoms_when_clean_eV": 0.0, "largest_move_of_a_slab_atom_Å": 0.12, "wavenumbers_cm-1": "130 146 181 204 282 310 346 404 432 475 509 606 647 733 760 784 835 889 920 924 979 1017 1030 1147 1177 1178 1219 1256 1273 1295 1306 1414 1426 2924 2949 2964 2981 2996 3040", "poses_and_their_eV_above_it_on_the_structures_mesh": [["O to 2 W; C to 1 W; C to 3 W (×2)", 0.0], ["O to 1 W; C to 1 W; C to 3 W (×2)", 0.43], ["O to 3 W; C to 1 W; C to 3 W (×2)", 0.51]], "structure_Å": "O1 0.00 0.00 1.68; C2 -0.76 -0.55 2.80; H3 -1.12 0.30 3.40; C4 -1.88 -1.40 2.24; H5 -2.71 -1.63 2.91; C6 -1.29 -2.44 1.44; C7 0.05 -2.99 1.61; C8 0.46 -2.87 3.08; H9 -0.16 -3.58 3.65; H10 1.51 -3.16 3.22; C11 0.23 -1.42 3.62; H12 -0.15 -1.48 4.66; H13 1.18 -0.87 3.66; W(s) 0.39 -1.34 0.08; W(s) -0.63 1.23 0.08; W(s) -2.51 -1.36 0.05; W(s) -1.53 -4.02 0.04; W(s) 1.23 -3.97 0.08"}, "run_times": ["a search for a fragment's poses with the learned potential PET-MAD (77 atoms): 568 s on 16 vCPUs (AMD EPYC).", "relaxations with a learned potential, and not DFT (77 atoms): 20 s on one shared H100.", "rev-vdW-DF2 relaxation of a slab, 4 runs (64 to 77 atoms): 78 to 351 s each on 16 vCPUs (AMD EPYC, Intel Xeon).", "rev-vdW-DF2 single point on a slab, with a search for lower electronic states, 3 runs (64 to 77 atoms): 122 to 332 s each on 16 vCPUs (AMD EPYC, Intel Xeon).", "r²SCAN+rVV10 single point on a slab, with a search for lower electronic states, 2 runs (64 to 77 atoms): 151 to 549 s each on 16 vCPUs (AMD EPYC, Intel Xeon).", "optB88-vdW single point on a slab, with a search for lower electronic states, 2 runs (64 to 77 atoms): 45 to 66 s each on 16 vCPUs (AMD EPYC).", "RPBE single point on a slab, with a search for lower electronic states, 2 runs (64 to 77 atoms): 29 to 74 s each on 16 vCPUs (AMD EPYC).", "rev-vdW-DF2 force constants of an adsorbate by finite differences in the DFT code, 3 runs (77 atoms): 804 to 1,594 s each on 16 vCPUs (AMD EPYC, Intel Xeon)."]}